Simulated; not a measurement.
{"formula": "C13H8BrNO3S", "space_group": "P-1", "property": "orbital make-up of the electronic states", "method": {"name": "r²SCAN+rVV10, with Löwdin's projections of the states", "program": "our DFT code", "known_error": "In our tests on 61 crystals, our DFT code and VASP agreed within 0.05 eV on a centre and 1 point on a share nine times in ten, but another choice of orbitals often changes a share by 10 to 60% of itself, and typically moves a centre by 0.1 eV, or by 0.3 for an early metal's d and 0.7 for a metal's p."}, "notes": ["Our DFT code projects the states on free atoms' orbitals, made orthogonal by Löwdin's method, and our own script averages over energy, so counts and shares are approximate.", "A shell's centre is the mean energy of the middle 80% of its filled states, over all its element's atoms, and its marks are the means around their 10% and 90% points. Its count includes its share of the bonds, so a formally empty shell has one too.", "What a shell has below the lowest energy that is counted, as in the 2s bands of N, O and F, is left out, so its count can be short.", "Energies are from the valence-band top, and states are counted down to −12 eV. A shell may have gaps between its marks, so its centre is a mean and needn't be a level. Weight in a distant band can pull a mark far out, and the centre too.", "The shares of the highest filled and the lowest empty state are means over any states that are degenerate with them. Those within 0.3 eV can differ, since a flatter band nearby can outweigh that state.", "The rest of the states lies in shells that aren't named, such as most elements' outer s, or in no orbital, as between the atoms.", "These states are calculated without spin–orbit coupling, which would split Br 4p."], "caution": "The crystal's structure or ground state is in some doubt; see the notes after the results.", "structure": {"cell": {"a": 4.703, "b": 10.355, "c": 12.59, "alpha": 82.96, "beta": 82.27, "gamma": 82.65}, "sites": [["C", "2i", 0.0154, 0.0043, 0.2846], ["C", "2i", 0.0303, 0.5381, 0.6875], ["C", "2i", 0.0509, 0.6101, 0.1499], ["C", "2i", 0.048, 0.0125, 0.8155], ["C", "2i", 0.0828, 0.4964, 0.7944], ["C", "2i", 0.1461, 0.5256, 0.3626], ["C", "2i", 0.1991, 0.1029, 0.2795], ["C", "2i", 0.2289, 0.6746, 0.1992], ["C", "2i", 0.2689, 0.6327, 0.3059], ["C", "2i", 0.267, 0.561, 0.8496], ["C", "2i", 0.2745, 0.1616, 0.176], ["C", "2i", 0.3876, 0.6707, 0.8095], ["C", "2i", 0.4333, 0.2709, 0.127], ["H", "2i", 0.0119, 0.6425, 0.0674], ["H", "2i", 0.0672, 0.0504, 0.6415], ["H", "2i", 0.1299, 0.6199, 0.6424], ["H", "2i", 0.1825, 0.0814, 0.8346], ["H", "2i", 0.1944, 0.4926, 0.4437], ["H", "2i", 0.3357, 0.7552, 0.1561], ["H", "2i", 0.31, 0.5155, 0.9292], ["H", "2i", 0.3541, 0.7194, 0.7304], ["O", "2i", 0.4133, 0.3108, 0.0313], ["O", "2i", 0.4294, 0.2091, 0.6906], ["O", "2i", 0.4565, 0.6698, 0.4579], ["N", "2i", 0.4445, 0.7022, 0.3611], ["S", "2i", 0.1127, 0.0904, 0.0853], ["Br", "2i", 0.3072, 0.1474, 0.4078]], "relaxed_in": "r²SCAN+rVV10", "starting_structure": "a measured one from the Crystallography Open Database"}, "values": {"filled_shells": {"C 2p": {"electrons_per_atom": 2.7, "centre_eV": -4.72, "lower_mark_eV": -9.2, "upper_mark_eV": -0.8}, "H 1s": {"electrons_per_atom": 0.7, "centre_eV": -5.85, "lower_mark_eV": -9.6, "upper_mark_eV": -3.2}, "O 2p": {"electrons_per_atom": 4.4, "centre_eV": -3.36, "lower_mark_eV": -8.1, "upper_mark_eV": -0.7}, "N 2p": {"electrons_per_atom": 1.9, "centre_eV": -8.0, "lower_mark_eV": -8.6, "upper_mark_eV": -6.4}, "S 3p": {"electrons_per_atom": 3.7, "centre_eV": -3.22, "lower_mark_eV": -7.0, "upper_mark_eV": -0.5}, "Br 4p": {"electrons_per_atom": 4.9, "centre_eV": -2.34, "lower_mark_eV": -5.6, "upper_mark_eV": -0.6}}, "shares_within_0.3_eV_of_the_valence_band_top_percent": {"C 2p": 77, "Br 4p": 11, "S 3p": 6, "O 2p": 5, "the rest": 1}, "shares_within_0.3_eV_of_the_conduction_band_bottom_percent": {"C 2p": 49, "O 2p": 32, "N 2p": 14, "S 3p": 1, "Br 4p": 1, "the rest": 3}, "shares_of_the_highest_filled_state_percent": {"C 2p": 82, "Br 4p": 12, "O 2p": 2, "S 3p": 2, "the rest": 1}, "shares_of_the_lowest_empty_state_percent": {"C 2p": 50, "O 2p": 31, "N 2p": 15, "S 3p": 2, "the rest": 3}}, "ground_state": {"method": "r²SCAN+rVV10", "program": "our DFT code", "energy_above_hull_meV_per_atom": 414, "magnetic_order": "none"}, "notes_on_the_results": {"notes": ["The remaining notes are on the crystal's structure and ground state.", "Its volume ends 8% smaller than in the measured structure from which it began. The calculation leaves out thermal and zero-point expansion.", "In our tests on crystals of molecules, so narrow a gap in r²SCAN+rVV10 was typically 25 to 40% narrower than HSE06's, which may itself be too narrow."]}, "run_times": {"this_property": ["Our DFT code, r²SCAN+rVV10 single point with density of states (54 atoms, 54 k-points, 360-point k-mesh for the density of states): 2.8 min on 16 vCPUs (Intel Xeon)."]}}